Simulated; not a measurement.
{"formula": "Pd2Pt8Sb", "space_group": "C2/m", "property": "orbital make-up of the electronic states", "method": {"name": "r²SCAN, with Löwdin's projections of the states", "program": "our DFT code", "known_error": "In our tests on 61 crystals, our DFT code and VASP agreed within 0.05 eV on a centre and 1 point on a share nine times in ten, but another choice of orbitals often changes a share by 10 to 60% of itself, and typically moves a centre by 0.1 eV, or by 0.3 for an early metal's d and 0.7 for a metal's p."}, "notes": ["Our DFT code projects the states on free atoms' orbitals, made orthogonal by Löwdin's method, and our own script averages over energy, so counts and shares are approximate.", "A shell's centre is the mean energy of the middle 80% of its filled states, over all its element's atoms, and its marks are the means around their 10% and 90% points. Its count includes its share of the bonds, so a formally empty shell has one too.", "Energies are from the Fermi level, and states are counted down to −12 eV, or −17 for Sb 5s and Sb 5p. A shell may have gaps between its marks, so its centre is a mean and needn't be a level. Weight in a distant band can pull a mark far out, and the centre too.", "Densities of states are of both spins, and are converged to about 5%, except beside narrow peaks and in dips. Those at the Fermi level are averaged over about 0.1 eV, so beside a steep edge they take in its tail.", "The rest of the states lies in shells that aren't named, such as most elements' outer s, or in no orbital, as between the atoms. Most metals' empty p shells aren't projected on, so their neighbours' counts and shares take in part of that weight.", "These states are calculated without spin–orbit coupling, which would split Pt 5d and Sb 5p."], "values": {"filled_shells": {"Pd 4d": {"electrons_per_atom": 9.3, "centre_eV": -2.66, "lower_mark_eV": -5.2, "upper_mark_eV": -0.6}, "Pt 5d": {"electrons_per_atom": 9.0, "centre_eV": -3.29, "lower_mark_eV": -5.8, "upper_mark_eV": -0.7}, "Sb 5s": {"electrons_per_atom": 1.6, "centre_eV": -10.88, "lower_mark_eV": -12.4, "upper_mark_eV": -2.9}, "Sb 5p": {"electrons_per_atom": 3.0, "centre_eV": -5.92, "lower_mark_eV": -8.0, "upper_mark_eV": -2.1}}, "states_at_the_fermi_level_per_eV_per_atom": 1.18, "mean_states_per_eV_per_atom_in_ranges_from_the_fermi_level": {"−1.5 to 0 eV": 1.29, "−0.3 to 0 eV": 1.31, "0 to 0.3 eV": 0.9, "0 to 1.5 eV": 0.5}, "shares_at_the_fermi_level_percent": {"Pt 5d": 76, "Pd 4d": 17, "Sb 5p": 1, "Sb 5s": 1, "the rest": 4}, "states_at_the_fermi_level_per_eV_per_atom_of_its_element": {"Pd 4d": 1.12, "Pt 5d": 1.24, "Sb 5s": 0.1, "Sb 5p": 0.18}}, "structure": {"cell": {"a": 14.278, "b": 3.992, "c": 6.254, "beta": 105.25}, "sites": [["Pd", "4i", 0.2743, 0, 0.3666], ["Pt", "4i", 0.091, 0, 0.447], ["Pt", "4i", 0.1824, 0, 0.9106], ["Pt", "4i", 0.3632, 0, 0.819], ["Pt", "4i", 0.4526, 0, 0.2776], ["Sb", "2a", 0, 0, 0]], "relaxed_in": "r²SCAN", "starting_structure": "a calculated one from the Alexandria database"}, "ground_state": {"method": "r²SCAN", "program": "our DFT code", "energy_above_hull_meV_per_atom": 57, "magnetic_order": "none"}, "notes_on_the_results": {"notes": ["Within 1.5 eV of the Fermi level the density of states, per eV and atom and averaged over about 0.1 eV, is highest (1.48) at −0.35 eV. Within 1.5 eV of the Fermi level it is lowest (0.33) at +1.40 eV."]}, "run_times": {"this_property": ["Our DFT code, r²SCAN single point with density of states (11 atoms, 486 k-points, 3,179-point k-mesh for the density of states): 73 s on 16 vCPUs (AMD EPYC)."]}}